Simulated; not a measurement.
{"formula": "Si", "space_group": "Fd-3m", "property": "relaxed structure and ground state", "method": {"name": "OFR2", "program": "VASP 6.6.1", "in_general": "The crystal is relaxed with density functional theory in VASP, a plane-wave PAW code, using OFR2, a meta-GGA functional that takes the density's Laplacian in place of the orbitals' kinetic energy, with spin. DFT starts from a learned potential's guess (PET-MAD or PET-OMat) where that lies near the starting structure, and from the starting structure too where the guess goes far. A few collinear magnetic orders are tried wherever a moment survives, and the relaxation keeps the starting symmetry unless such an order lowers it. All this is at 0 K, for perfectly ordered crystals, without zero-point energy, spin–orbit coupling, a Hubbard U or long-range dispersion forces. VASP gives the energies, forces and stresses, and our own optimiser moves the atoms and the cell, with the stress corrected for the finite cutoff. In our tests 14 of 17 magnets with up to four atoms gave a result, for 4 to 38 core-hours each, and most larger ones hadn't after three hours on 16 CPUs. Its stress missed its energy's slope by enough to move the volumes of elemental H, Mn and Fe by 4 to 5%, and its forces on Zr were noisy by up to 0.08 eV/Å. Two elements that it doesn't take here converged in it to energies that seem too low by over 0.1 eV per atom, and a compound could do the same."}, "values": {"volume_Å3_per_atom": 20.0, "density_g_per_cm3": 2.33, "formation_energy_eV_per_atom": 0.0, "band_gap_eV": 0.69, "least_direct_gap_eV": 2.64, "magnetic_order": "none"}, "structure": {"origin_choice": 2, "cell": {"a": 5.429}, "sites": [["Si", "8a", 0.125, 0.125, 0.125]], "relaxed_in": "OFR2", "starting_structure": "a measured one from the Crystallography Open Database", "before_relaxation": {"space_group": "Fd-3m", "origin_choice": 2, "cell": {"a": 5.431}, "sites": [["Si", "8a", 0.125, 0.125, 0.125]]}}, "measured": ["Measured at an unlisted temperature: a = 5.431 Å (Nyman et al., Journal of the American Chemical Society, 2009; COD 4104917). The relaxed volume is 0.1% smaller."], "notes_on_the_results": {"notes": ["Relaxed Si: space group Fd-3m, 2 atoms in the primitive cell, 20.00 Å³ per atom, 2.33 g/cm³", "Neighbours: Si has 4 Si at 2.35 Å [tetrahedron].", "Formation energy: 0.000 eV per atom, from Si (space group Fd-3m).", "Magnetism: no moments survive from a start with parallel spins.", "Band gap (OFR2): 0.69 eV, indirect, from Γ to a point near k = (0.86, 0, 0). The least direct gap is 2.64 eV, at Γ. Here k is in the reciprocal axes of the conventional cell."]}, "run_times": {"this_calculation": ["VASP, OFR2 single point, 2 runs (2 atoms): 7 s (5×5×5 k-mesh, spin-polarised, light settings) and 16 s (8×8×8 k-mesh) on 4 vCPUs (AMD EPYC).", "The learned potential PET-OMat, finite-difference Hessian to precondition DFT's relaxation (2 atoms): 13 s on 4 vCPUs (Intel Xeon).", "VASP, OFR2 relaxation (2 atoms, 6×6×6 k-mesh, 3 steps): 19 s on 4 vCPUs (AMD EPYC).", "VASP, OFR2 single point with band energies (2 atoms, 8×8×8 k-mesh, bands at 121 k-points): 28 s on 4 vCPUs (Intel Xeon).", "Together these used 5.5 vCPU-minutes."]}}